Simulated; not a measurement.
{"formula": "Mg3IrO6", "space_group": "R-3", "property": "surface energy and band edges", "of": {"face": "(1 0 -1 1)", "termination": "half a plane of Ir, with O at 0.28 Å beneath it as cut"}, "method": {"name": "r²SCAN on a slab, with HSE06 for the band edges that are marked so", "program": "dft"}, "notes": ["The cut leaves half of one plane on each side, and a face that ends in a whole plane can have very different values.", "The cut breaks 16.6 Mg–O (2.02 to 2.16 Å) and 8.3 Ir–O (1.92 Å) bonds per nm², for the two new faces together.", "The slab is bare and stoichiometric. A learned potential (PET-OMat) chose its cut and starting positions, from which r²SCAN relaxed it, with its middle held.", "The values leave out spin–orbit coupling.", "The remaining notes are on the crystal's structure and ground state.", "With spin–orbit coupling a gap in r²SCAN is usually too narrow, so it needn't be nearer the real one than the gap without.", "The magnetic orders were compared without spin–orbit coupling, which is strong on Ir, and can change which is lowest.", "r²SCAN can choose the wrong magnetic order, or give one to a crystal that really has none."], "caution": "Some of these results are doubtful; see the notes after them.", "structure": {"cell": {"a": 8.581, "c": 10.18}, "sites": [["Mg", "18f", 0.0423, 0.2676, 0.2072], ["Ir", "3a", 0, 0, 0], ["Ir", "3b", 0, 0, 0.5], ["O", "18f", 0.0239, 0.1867, 0.8837], ["O", "18f", 0.024, 0.2005, 0.3991]], "relaxed_in": "r²SCAN", "starting_structure": "a calculated one from the Alexandria database", "slab": {"atoms": 120, "thickness_A": 18.0, "surface_cell": {"a": 6.0, "b": 12.01, "gamma": 88.8}}}, "values": {"surface_energy_J_per_m2": null, "ionisation_energy_eV": null, "electron_affinity_eV": null}, "ground_state": {"method": "r²SCAN", "program": "dft", "energy_above_hull_meV_per_atom": 27, "magnetic_order": "ferrimagnetic"}, "notes_on_the_results": {"notes": ["The slab, or the cell that it's set against, may not have kept the crystal's state of spins and orbitals, since the slab has under a quarter of that cell's gap. So its figures are unreliable, and none is given as a value.", "The remaining notes are on the crystal's structure and ground state.", "Its opposed Ir moments are equal, as in an antiferromagnet, and it counts as ferrimagnetic only because no symmetry relates their sites.", "Without a U, the gap in r²SCAN of a compound with moments on an open d shell can be several times too narrow."], "on_the_method": {"known_error": "None applies, since it gives no value."}}, "run_times": {"this_property": ["The learned potential PET-OMat, first guess at the structure, which DFT may not use (20 atoms): 8 s on 4 vCPUs (AMD EPYC).", "The learned potential PET-OMat, screening and relaxations of candidate slabs, 5 runs: from 8 s (at most 96 atoms) to 8.4 min (at most 200 atoms, 5 faces) on 16 vCPUs (AMD EPYC), summing to 21 min.", "r²SCAN single point, 24 runs (spin-polarised): from 15 s (20 atoms, 160 k-points) to 15 min (100 atoms, 63 k-points, cell with vacuum) on 16 vCPUs (AMD EPYC), summing to 92 min.", "r²SCAN relaxation in a fixed cell, 9 runs (spin-polarised, cell with vacuum): from 57 s (60 atoms, 12 k-points, 5 steps) to 7.8 min (120 atoms, 12 k-points, 8 steps) on 16 vCPUs (AMD EPYC), summing to 35 min.", "r²SCAN relaxation in a fixed cell (180 atoms, 12 k-points, spin-polarised, cell with vacuum, 7 steps): 7.6 min on 32 vCPUs (AMD EPYC).", "r²SCAN single point with band energies, 4 runs (spin-polarised): from 7 s (20 atoms, 108 k-points, bands at 1 k-point) to 17 min (180 atoms, 27 k-points, bands at 11 k-points, cell with vacuum) on 16 vCPUs (AMD EPYC), summing to 28 min.", "r²SCAN single point with band energies (20 atoms, 32 k-points, bands at 1 k-point, spin-polarised): 12 s on 4 vCPUs (AMD EPYC).", "HSE06 single point (20 atoms, 32 k-points, spin-polarised): 25 s on 16 vCPUs (AMD EPYC).", "HSE06 single point, 2 runs (60 atoms, 6 k-points, spin-polarised, cell with vacuum): 41 to 55 min each on 16 vCPUs (AMD EPYC).", "HSE06 single point, 2 runs (8 k-points, spin-polarised, cell with vacuum): 4.8 h (80 atoms) and 9.2 h (120 atoms) on 32 vCPUs.", "Together these used 524 vCPU-hours.", "These runs were for 6 cuts of its faces together."]}}